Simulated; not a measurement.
{"formula": "CeRu2Al10", "space_group": "Cmcm", "property": "altermagnetism and spin splitting", "method": {"name": "r²SCAN", "program": "dft", "known_error": "Its classing of a given order agreed with a second analysis for all 137 antiferromagnets in our tests, so it is as sure as the calculated order and structure."}, "notes": ["In the calculated order, spins are opposed in half of the Ce–Ce pairs at 5.21 Å and in all at 6.84 Å. The real crystal's pattern can be another.", "The remaining notes are on the crystal's structure and ground state.", "r²SCAN leaves the 4f electron of trivalent Ce at the Fermi level, which can make an insulator a metal. A partly filled 4f shell has several states in r²SCAN, and a calculation can end in one that is up to 0.1 eV per atom above the lowest.", "r²SCAN can give a metal moments that are too large, or that the real one lacks, and can choose the wrong order."], "structure": {"cell": {"a": 9.054, "b": 10.264, "c": 9.118}, "sites": [["Ce", "4c", 0, 0.1228, 0.25], ["Ru", "8d", 0.25, 0.25, 0], ["Al", "8e", 0.2276, 0, 0], ["Al", "8f", 0, 0.1611, 0.601], ["Al", "8f", 0, 0.3776, 0.0517], ["Al", "8g", 0.1488, 0.6299, 0.25], ["Al", "8g", 0.2276, 0.3647, 0.25]], "relaxed_in": "r²SCAN", "starting_structure": "a measured one from the Crystallography Open Database"}, "values": {"is_altermagnet": false, "largest_spin_moment_within_a_sphere_μB": 0.8}, "measured": ["Measured: ordered moment 0.4 μB (for Ce).", "Measured: ordered moment 0.34 μB (YbFe2Al10 type, for Ce, antiferromagnetic ordered moment, neutron diffraction).", "Measured: ordered moment 0.34 μB (YbFe2Al10 type, for Ce, neutron diffraction)."], "ground_state": {"method": "r²SCAN", "program": "dft", "energy_above_hull_meV_per_atom": 0, "magnetic_order": "antiferromagnetic"}, "notes_on_the_results": {"notes": ["It isn't an altermagnet, since a translation takes one spin's atoms to the other's, which makes the two spins' bands the same at every k-point. None of the orders that were searched is one."]}}